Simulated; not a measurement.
{"formula": "KMoO2(AsO4)", "space_group": "Pnma", "property": "spin–orbit splittings at the band edges", "method": {"name": "r²SCAN with spin–orbit coupling", "program": "dft", "known_error": "In our tests on 11 semiconductors with no atom heavier than tellurium, r²SCAN's split-off energies were typically 5% under the measured ones (in Carrier and Wei, arXiv:cond-mat/0403409), while its gaps are usually too narrow, and its spin splittings have had only one test against measurement (Sakano et al., arXiv:1205.3005)."}, "notes": ["The bands, and so the gap, were made self-consistent with spin–orbit coupling, with no atom moved.", "The crystal has an inversion, which with time reversal keeps every level twofold, so no band's spins are split.", "Coordinates of k are in the reciprocal axes of the conventional cell.", "The remaining notes are on the crystal's structure and ground state.", "In a wide-gap oxide of Ti, V, Nb, Ta, Mo or W, the gap in r²SCAN is typically 0 to 15% below the measured edge of absorption, by our tests."], "values": {"r²SCAN_gap_without_the_coupling_eV": 3.08, "r²SCAN_gap_with_the_coupling_eV": 3.08, "valence_top_at": "near k = (0, 0, 0.33)", "conduction_bottom_at": "zone-boundary point k = (0, 0.5, 0.5)", "valence_spin_splitting_meV": 0, "valence_spin_splitting_coefficient_α_eV_Å": 0, "conduction_spin_splitting_meV": 0, "conduction_spin_splitting_coefficient_α_eV_Å": 0}, "structure": {"cell": {"a": 10.782, "b": 6.646, "c": 6.959}, "sites": [["K", "4a", 0, 0, 0], ["Mo", "4c", 0.1602, 0.25, 0.4542], ["As", "4c", 0.3459, 0.25, 0.0418], ["O", "4c", 0.0901, 0.25, 0.6749], ["O", "4c", 0.2062, 0.25, 0.1499], ["O", "4c", 0.3126, 0.25, 0.5161], ["O", "4c", 0.4715, 0.25, 0.1847], ["O", "8d", 0.1488, 0.5432, 0.3972]], "relaxed_in": "r²SCAN", "starting_structure": "a measured one from the Crystallography Open Database"}, "ground_state": {"method": "r²SCAN", "program": "dft", "energy_above_hull_meV_per_atom": 0, "magnetic_order": "none"}, "notes_on_the_results": {"notes": ["Without the coupling, neither edge is a threefold level that lies clear of the other bands, so no split-off energy is given."]}, "run_times": {"this_property": ["r²SCAN+SOC single point with band energies (36 atoms, 24 k-points, with a search for the band edges over many further k-points): 31 s on 16 vCPUs (AMD EPYC)."]}}